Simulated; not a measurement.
{"subject": "Segregation of Cl to the coincidence interface of Cu(111) with Si-terminated 3C-SiC(111)", "series": ["Guests at the coincidence interface of Cu(111) with Si-terminated 3C-SiC(111), in which the guest changes", "Cl at the interfaces of Cu (fcc), in which the other material or the faces that meet changes"], "method": "Plane-wave PAW r²SCAN, at a cutoff of 450 eV, with no spin–orbit coupling, zero-point energy or entropy. The periodic cell has 163 sites and one guest for every 0.72 nm² of the interface, 9.1 Å from its images. Its size is fixed, and its second interface, whose atoms are held, is 14.4 Å away across the Cu. The learned potential PET-MAD proposed forms at the interface from 68 starts. r²SCAN relaxed 9 of those forms, mostly the likeliest to be lowest. The perfect crystal, in a cell of 108 sites, was searched likewise. The starts had the guest both on sites and in holes, and an atom that it replaces goes to the perfect crystal. A guest beside a vacancy wasn't tried, and a large one may lie lower there. Nor was it tried on the sites of the SiC or inside that, where it may lie lower. Relaxations ran to 0.015 eV/Å, looser than the program's default, on 6 k-points with a Gaussian smearing of 0.25 eV. Each energy is a single point on 34 k-points, at a smearing of 0.15 eV, with a search for lower electronic states, extrapolated to no smearing. In those the program solves a few k-points and interpolates to the rest, which isn't its default, and the search's trials take a coarser mesh. The other cells' meshes are about as dense. The other methods are such single points on r²SCAN's lowest structures, scaled to their own volume of Cu: PBEsol (390 eV, lengths × 0.9964) and RPBE (390 eV, lengths × 1.0269). Neighbours are an element's atoms up to 1.25 times as far as its nearest. A segregation energy is a form's energy less that of the guest's lowest form in the perfect crystal, so a negative one means that the interface binds it. Whether the guest would dissolve or precipitate isn't tested.", "known_errors": "In our tests on 6 cases at interfaces, twice the area moved the lowest segregation energy by 0.04 eV on average (8% of the mean size, and at most 0.11 eV), and the change in the work of separation by 0.07 eV on average (8% of the mean size, and at most 0.18 eV). Harder searches on other potentials found a form over 0.05 eV lower, in the bulk or at the interface, in none of 20 random cases, and on the faces in 4 of 20. None of those tests had a compound wire or SiO2. ", "lab_check": "Too few measurements could be compared to pass or fail our segregation energies at interfaces. Against the only one, a loosely measured enthalpy at Al's interface with Al₂O₃, r²SCAN bound the guest too weakly, by 57% of the measured size.", "clean_interface": {"method": "r²SCAN", "surface_cells_of_wire_and_partner": [13, 9], "angle_between_their_shortest_lattice_vectors_deg": 13.9, "wire_strain_percent": 0, "partner_principal_strains_percent": [-1.4, -1.4], "wire_thickness_A": 14.4, "partner_thickness_A": 10.3, "wire_atoms_in_a_full_layer": 13, "wire_atoms_added_at_the_interface": 0, "wires_outer_layers": [{"atoms": 13, "spacing_from_the_partners_first_layer_A": 2.2}], "pairs_across_the_interface": {"Cu-C": {"shortest_A": 2.81}, "Cu-Si": {"shortest_A": 2.33, "within_2.92_A": {"pairs_per_nm2": 26.4, "mean_A": 2.55}}}, "work_of_separation_J_m2": 3.3, "work_of_parting_one_layer_within_the_wire_J_m2": 2.95, "found_by": "learned potentials' searches over translations and the number of the wire's atoms, with the lowest forms relaxed in r²SCAN. The orientation and termination were chosen, and the interface was kept sharp."}, "in_the_perfect_crystal": [{"form": "in place of Cu", "r²SCAN": {"site_without_the_guest": {"neighbours": "12 Cu at a mean 2.53 Å", "Voronoi_volume_A3": 11.4}, "guest_to_neighbours_A": {"Cu": [2.61, 2.61, 2.61, 2.61, 2.61, 2.61, 2.61, 2.61, 2.61, 2.61, 2.61, 2.62]}, "guest_Voronoi_volume_A3": 12.6, "largest_move_of_the_host_A": 0.09, "guest_Bader_charge_e": -0.61, "guest_Hirshfeld_moment_muB": 0.0}, "PBEsol": {"guest_Hirshfeld_moment_muB": 0.0}, "RPBE": {"guest_Hirshfeld_moment_muB": 0.0}}], "at_the_interface": [{"form": "in place of Cu, 1.2 Å from the plane", "such_places_per_nm2": 1.39, "r²SCAN": {"site_without_the_guest": {"neighbours": "1 Si at a mean 2.33 Å and 9 Cu at a mean 2.52 Å", "Voronoi_volume_A3": 11.9}, "guest_off_that_site_A": 0.45, "guest_to_neighbours_A": {"Si": [2.16], "Cu": [2.63, 2.63, 2.64, 2.66, 2.67, 2.67, 2.92, 2.93, 2.94]}, "guest_Voronoi_volume_A3": 14.3, "largest_move_of_the_host_A": 0.29, "guest_Bader_charge_e": -0.78, "guest_Hirshfeld_moment_muB": 0.0, "segregation_energy_eV": -1.56}, "PBEsol": {"guest_Hirshfeld_moment_muB": 0.0}, "RPBE": {"guest_Hirshfeld_moment_muB": 0.0}}, {"form": "in place of Cu, 0.8 Å from the plane", "such_places_per_nm2": 4.17, "r²SCAN": {"site_without_the_guest": {"neighbours": "1 Si at a mean 2.38 Å, 9 Cu at a mean 2.53 Å and 3 C at a mean 3.47 Å", "Voronoi_volume_A3": 12.3}, "guest_off_that_site_A": 0.73, "guest_to_neighbours_A": {"Si": [2.17], "Cu": [2.33, 2.43, 2.6, 2.75, 2.78]}, "guest_Voronoi_volume_A3": 14.3, "largest_move_of_the_host_A": 0.46, "guest_Bader_charge_e": -0.78, "guest_Hirshfeld_moment_muB": 0.0, "segregation_energy_eV": -1.39}}, {"form": "in place of Cu, 0.8 Å from the plane", "such_places_per_nm2": 4.17, "r²SCAN": {"site_without_the_guest": {"neighbours": "1 Si at a mean 2.39 Å, 9 Cu at a mean 2.53 Å and 4 C at a mean 3.61 Å", "Voronoi_volume_A3": 12.3}, "guest_off_that_site_A": 0.76, "guest_to_neighbours_A": {"Si": [2.17], "Cu": [2.37, 2.46, 2.52, 2.77, 2.84, 2.86]}, "guest_Voronoi_volume_A3": 14.3, "largest_move_of_the_host_A": 0.57, "guest_Bader_charge_e": -0.78, "guest_Hirshfeld_moment_muB": 0.0, "segregation_energy_eV": -1.39}}, {"form": "in place of Cu, 0.7 Å from the plane", "such_places_per_nm2": 4.17, "r²SCAN": {"site_without_the_guest": {"neighbours": "9 Cu at a mean 2.56 Å, 3 Si at a mean 2.78 Å and 1 C at a mean 2.81 Å", "Voronoi_volume_A3": 12.4}, "guest_off_that_site_A": 1.29, "guest_to_neighbours_A": {"Si": [2.17], "Cu": [2.22, 2.36, 2.56, 2.7], "C": [2.95, 3.14, 3.22]}, "guest_Voronoi_volume_A3": 14.2, "largest_move_of_the_host_A": 0.98, "guest_Bader_charge_e": -0.78, "guest_Hirshfeld_moment_muB": 0.0, "segregation_energy_eV": -0.74}}, {"form": "in place of Cu, 3.2 Å from the plane", "such_places_per_nm2": 4.17, "r²SCAN": {"site_without_the_guest": {"neighbours": "12 Cu at a mean 2.54 Å", "Voronoi_volume_A3": 11.6}, "guest_to_neighbours_A": {"Cu": [2.5, 2.53, 2.54, 2.59, 2.63, 2.64, 2.65, 2.67, 2.68, 2.69, 2.77, 2.84]}, "guest_Voronoi_volume_A3": 13.0, "largest_move_of_the_host_A": 0.25, "guest_Bader_charge_e": -0.61, "guest_Hirshfeld_moment_muB": 0.0, "segregation_energy_eV": -0.29}}, {"form": "in place of Cu, 3.2 Å from the plane", "such_places_per_nm2": 4.17, "r²SCAN": {"site_without_the_guest": {"neighbours": "12 Cu at a mean 2.54 Å", "Voronoi_volume_A3": 11.5}, "guest_off_that_site_A": 0.33, "guest_to_neighbours_A": {"Cu": [2.38, 2.47, 2.51, 2.52, 2.67, 2.69, 2.72, 2.72, 2.74, 2.74, 2.78, 2.81]}, "guest_Voronoi_volume_A3": 12.9, "largest_move_of_the_host_A": 0.34, "guest_Bader_charge_e": -0.61, "guest_Hirshfeld_moment_muB": 0.0, "segregation_energy_eV": -0.2}}, {"form": "in place of Cu, 1.1 Å from the plane (the roomiest site)", "such_places_per_nm2": 4.17, "r²SCAN": {"site_without_the_guest": {"neighbours": "9 Cu at a mean 2.54 Å, 3 Si at a mean 2.83 Å and 3 C at a mean 3.37 Å", "Voronoi_volume_A3": 12.4}, "guest_off_that_site_A": 0.39, "guest_to_neighbours_A": {"Cu": [2.43, 2.45, 2.54, 2.57, 2.58, 2.61, 2.62, 2.74, 2.79], "Si": [2.95, 2.99, 3.09]}, "guest_Voronoi_volume_A3": 13.6, "largest_move_of_the_host_A": 0.3, "guest_Bader_charge_e": -0.61, "guest_Hirshfeld_moment_muB": 0.0, "segregation_energy_eV": -0.12}}, {"form": "in place of Cu, 3.2 Å from the plane (the tightest site)", "such_places_per_nm2": 4.17, "r²SCAN": {"site_without_the_guest": {"neighbours": "12 Cu at a mean 2.53 Å", "Voronoi_volume_A3": 11.4}, "guest_off_that_site_A": 0.33, "guest_to_neighbours_A": {"Cu": [2.4, 2.42, 2.45, 2.55, 2.58, 2.59, 2.67, 2.68, 2.76, 2.78, 2.84, 2.87]}, "guest_Voronoi_volume_A3": 12.7, "largest_move_of_the_host_A": 0.17, "guest_Bader_charge_e": -0.61, "guest_Hirshfeld_moment_muB": 0.0, "segregation_energy_eV": -0.08}}], "lowest_form": {"segregation_energy_eV": {"r²SCAN": -1.56, "PBEsol": -1.34, "RPBE": -1.47}, "agreement": "The methods agree on the sign. In r²SCAN, PBEsol and RPBE the interface binds the guest. They span 0.22 eV, or 14% of the largest."}, "cohesion": {"method": "The cell is parted between its two materials by 13 Å of vacuum, with a dipole correction, and relaxed. The change in the work of separation is the guest's energy on the faces less that in its lowest form at the interface (Rice and Wang's measure), so a positive one strengthens it and a negative one embrittles it. This is ideal brittle parting, with no plasticity, and it matters only as far as the guest gathers there. r²SCAN relaxed 4 of the potential's forms on the faces. The two materials stay joined at the cell's second interface.", "lab_check": "This sort missed its lab check, of the sign of a guest's effect on adhesion. With the guest in the lowest form that counted on either face, r²SCAN (in some cases r²SCAN+rVV10) had the right sign in 12 of 13 cases where it lowers a measured adhesion, and in 6 of 11 where it raises one (3 of 11 before we found values on oxides' faces unsound, and stopped counting them). With the guest kept on the wire's face those were 9 of 13 and 9 of 11. Most of the measurements are loose, and a bare face can be far more reactive than a real one.", "doubts": ["Some of these results are doubtful; see the notes after them."], "with_the_guest_on_the_face_of_the_wire": {"form": "added, 1.9 Å beyond the outermost plane of the face of Cu", "r²SCAN": {"guest_to_neighbours_A": {"Cu": [2.36, 2.36, 2.36]}, "largest_move_of_the_host_A": 0.09, "guest_Bader_charge_e": -0.55, "guest_Hirshfeld_moment_muB": 0.0, "change_in_work_function_eV": 0.08, "segregation_energy_eV": -3.81}, "PBEsol": {"guest_Hirshfeld_moment_muB": 0.0}, "RPBE": {"guest_Hirshfeld_moment_muB": 0.0}, "change_in_work_of_separation_eV_per_guest": {"r²SCAN": -2.25, "PBEsol": -2.24, "RPBE": -1.95}, "at_this_coverage": {"r²SCAN": {"J_m2": -0.5, "percent_of_the_clean_work": -15.2}}, "agreement": "The methods agree on the sign. In r²SCAN, PBEsol and RPBE it lowers the work of this parting, which isn't the easiest. They span 0.30 eV, or 13% of the largest."}, "with_the_guest_on_the_face_of_the_other_material": {"form": "added, 2.1 Å beyond the outermost plane of the face of SiC", "r²SCAN": {"guest_to_neighbours_A": {"Si": [2.08]}, "largest_move_of_the_host_A": 0.02, "guest_Bader_charge_e": -0.8, "guest_Hirshfeld_moment_muB": 0.09, "change_in_work_function_eV": 0.09, "segregation_energy_eV": -5.07}, "PBEsol": {"guest_Hirshfeld_moment_muB": 0.09}, "RPBE": {"guest_Hirshfeld_moment_muB": 0.07}, "change_in_work_of_separation_eV_per_guest": {"r²SCAN": -3.52, "PBEsol": -3.57, "RPBE": -3.33}, "at_this_coverage": {"r²SCAN": {"J_m2": -0.78, "percent_of_the_clean_work": -23.7}}, "agreement": "The methods agree on the sign. In r²SCAN, PBEsol and RPBE it lowers the work of separation of the interface. They span 0.24 eV, or 7% of the largest."}, "notes_on_the_results": {"doubts": ["In r²SCAN, PBEsol and RPBE, on the faces, the cell without the guest is magnetic, and the guest can change its moments.", "The clean Cu parts more easily within itself, so this isn't where the joint would break, and its own atoms may also gain by staying on the other face."]}}, "structure": {"about": "The lowest form at the interface, relaxed in r²SCAN, in Å, from the guest outwards. The interface is normal to z.", "cell": [[8.849, 2.189, 0.0], [-6.32, 6.568, 0.0], [0.0, 0.0, 24.691]], "atoms": "Cl 0.00 0.00 0.00; Si 0.00 0.00 2.16; Cu -1.36 2.21 -0.42; Cu -1.20 -2.30 -0.42; Cu -2.61 -0.08 -0.40; Cu 2.62 0.09 -0.42; Cu 1.27 2.31 -0.40; Cu 1.40 -2.23 -0.41; Cu -1.28 0.73 -2.52; Cu 0.04 -1.49 -2.52; Cu 1.30 0.76 -2.52; C -1.70 0.48 2.56; C 0.44 -1.72 2.56; C 1.27 1.24 2.56; Si -0.84 -2.92 1.87; Si -2.11 2.20 1.88; Si 2.96 0.73 1.88; Si -2.96 -0.75 1.87; Si 2.14 -2.19 1.87; Si 0.83 2.95 1.87; Cu -2.48 -1.48 -2.46; Cu -0.01 2.91 -2.45; Cu 2.56 -1.43 -2.45; C -2.52 -2.44 2.55; Cu -3.77 2.15 -0.24; C 3.38 -0.96 2.55; C -0.85 3.41 2.55; Cu 3.81 -2.13 -0.31; Cu -3.77 0.74 -2.44; Cu 1.28 -3.66 -2.43; Cu 2.56 2.92 -2.43; Cu -2.54 2.93 -2.44; Cu -1.24 -3.68 -2.45; Cu 3.84 0.75 -2.44; Cu -1.24 -0.74 -4.53; Cu 0.01 1.46 -4.53; Cu 1.29 -0.72 -4.53; Si -1.70 0.49 4.46; Si 0.43 -1.71 4.46; Si 1.27 1.23 4.46; Cu -5.08 0.02 -0.24; Cu 5.12 -0.03 -0.31; C -3.79 2.68 2.55; C -4.63 -0.24 2.55; C -1.26 -1.22 5.07; C 1.69 -0.48 5.07; C -0.42 1.71 5.07; Cu -2.53 1.47 -4.53; Cu 0.02 -2.94 -4.53; Cu 2.56 1.47 -4.53; Si 5.06 -1.46 1.86; Si -5.05 1.46 1.89; Si -2.53 -2.44 4.44; Si 3.38 -0.97 4.44; Si -0.84 3.41 4.44; Cu 5.08 -1.46 -2.42; Cu -3.76 -0.73 -4.50; Cu 1.28 3.64 -4.50; Cu -2.51 -2.93 -4.50; Cu 2.54 -2.91 -4.50; Cu -1.26 3.66 -4.50; Cu 3.82 -0.72 -4.50; C 0.85 -3.41 5.08; C -3.37 0.98 5.08; C 2.53 2.44 5.08; Si -3.79 2.68 4.45; Si -4.63 -0.24 4.45; Cu 0.01 0.00 -6.57; Cu -6.26 2.21 -0.25; Cu 6.30 -2.22 -0.31; C 3.79 -2.67 5.07; C 4.64 0.25 5.07; Cu -5.04 1.46 -4.50; Cu -2.51 0.00 -6.56; Cu -1.25 -2.20 -6.57; Cu 1.28 -2.19 -6.57; Cu -1.26 2.20 -6.56; Cu 1.27 2.19 -6.57; Cu 2.55 0.01 -6.57; Si -1.26 -1.22 6.96; Si 1.69 -0.48 6.96; Si -0.42 1.71 6.96; C -6.74 1.95 2.55; C 0.00 0.00 7.58; Si -3.37 0.98 6.97; Si 0.84 -3.41 6.97; Si 2.53 2.43 6.97; Cu -3.79 2.20 -6.57; Cu 3.80 -2.18 -6.56; C -0.85 -2.92 7.59; C -2.94 -0.73 7.59; C -2.10 2.19 7.59; C 2.10 -2.18 7.59; C 2.95 0.73 7.59; C 0.84 2.91 7.59; Cu -5.04 0.00 -6.57; Cu 5.08 0.00 -6.56; Si -6.74 1.95 4.45; Si 3.79 -2.67 6.97; Si 4.64 0.25 6.97; C 6.74 -1.95 5.07; Cu -1.26 0.73 -8.62; Cu 0.01 -1.46 -8.62; Cu 1.27 0.74 -8.62; Cu -2.51 -1.46 -8.62; Cu 0.00 2.92 -8.62; Cu 2.54 -1.44 -8.62; C -5.05 1.46 7.58; C 5.06 -1.46 7.60; Cu -6.31 2.18 -6.57; Cu 6.33 -2.19 -6.56; Cu -3.78 0.73 -8.61; Cu 1.27 -3.64 -8.61; Cu 2.54 2.92 -8.61; Cu -1.26 -3.65 -8.62; Cu -2.53 2.93 -8.62; Cu 3.81 0.73 -8.62; Si 0.00 0.00 9.47; Si 6.74 -1.95 6.97; Si -0.84 -2.93 9.49; Si -2.94 -0.72 9.50; Si -2.11 2.20 9.49; Si 2.96 0.73 9.49; Si 2.10 -2.18 9.50; Si 0.85 2.91 9.50; Cu 5.06 -1.46 -8.63; C -1.67 0.50 10.11; C 0.41 -1.70 10.11; C 1.27 1.20 10.11; C -2.53 -2.43 10.12; C 3.37 -0.97 10.12; C -0.84 3.41 10.12; Cu -1.25 -0.74 -10.67; Cu 1.27 -0.71 -10.67; Cu -0.01 1.46 -10.67; Si -5.05 1.46 9.49; Si 5.06 -1.46 9.51; Cu -2.54 1.48 -10.66; Cu -0.01 -2.93 -10.66; Cu 2.55 1.46 -10.66; C -4.63 -0.24 10.06; C -3.79 2.68 10.06; Cu -3.76 -0.73 -10.67; Cu 2.52 -2.89 -10.67; Cu 1.25 3.62 -10.67; Cu -2.52 -2.94 -10.70; Cu -1.28 3.66 -10.70; Cu 3.81 -0.71 -10.70; Cu -5.05 1.46 -10.66; Cu 0.00 0.00 11.93; Cu -1.31 -2.21 11.93; Cu -1.26 2.24 11.93; Cu 2.57 -0.03 11.93; Cu -2.45 0.09 11.98; Cu 1.15 -2.17 11.98; Cu 1.31 2.08 11.98; C -6.74 1.94 10.06; Cu 3.75 -2.13 11.92; Cu -3.83 2.28 12.01; Cu 5.13 0.02 11.92; Cu -4.96 -0.01 12.01; Cu 6.30 -2.26 11.92; Cu -6.37 2.12 12.01"}, "run_times": ["relaxations with the learned potential PET-MAD, which propose the guest's sites, 3 runs (108 to 163 atoms): 149 to 684 s each on 16 vCPUs (AMD EPYC).", "r²SCAN relaxation, 19 runs (108 to 164 atoms): 95 to 1,050 s each on 8 vCPUs (AMD EPYC, Intel Xeon).", "r²SCAN single point, with a search for lower electronic states, in the DFT code, 9 runs (108 to 163 atoms): 354 to 953 s each on 16 vCPUs (AMD EPYC, Intel Xeon).", "r²SCAN single point, with a search for lower electronic states, in the DFT code, 5 runs (108 to 164 atoms): 31 to 91 s each on one H200.", "PBEsol stresses of the perfect crystal, for its lattice, in the DFT code (1 atoms): 4 s on 16 vCPUs (AMD EPYC).", "PBEsol single point, with a search for lower electronic states, in the DFT code, 2 runs (108 atoms): 428 to 451 s each on 8 vCPUs (AMD EPYC).", "RPBE stresses of the perfect crystal, for its lattice, in the DFT code (1 atoms): 5 s on 16 vCPUs (AMD EPYC).", "RPBE single point, with a search for lower electronic states, in the DFT code, 2 runs (108 atoms): 426 to 662 s each on 8 vCPUs (AMD EPYC).", "PBEsol single point, with a search for lower electronic states, in the DFT code, 5 runs (163 to 164 atoms): 23 to 80 s each on one H200.", "RPBE single point, with a search for lower electronic states, in the DFT code, 5 runs (163 to 164 atoms): 25 to 67 s each on one H200.", "r²SCAN relaxation (163 atoms): 30 s on one H200.", "r²SCAN relaxation, 5 runs (163 to 164 atoms): 417 to 937 s each on 16 vCPUs (AMD EPYC, Intel Xeon).", "r²SCAN single point, with a search for lower electronic states, in the DFT code (164 atoms): 787 s on 32 vCPUs (Intel Xeon).", "PBEsol single point, with a search for lower electronic states, in the DFT code (164 atoms): 1,361 s on 32 vCPUs (Intel Xeon).", "RPBE single point, with a search for lower electronic states, in the DFT code (164 atoms): 562 s on 32 vCPUs (Intel Xeon)."]}